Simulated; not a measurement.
{"material": "amorphous Al₅₁Si₄₉ oxide", "family": "silicate glasses and oxynitrides", "design": {"base": "Al", "second": "Si", "second_percent": 49, "third": null, "third_percent": 0, "fourth": null, "fourth_percent": 0, "nitrogen": 0}, "nominal_atomic_percent": {"Al": 18.58, "O": 63.57, "Si": 17.85}, "method": "One cell of this glass, which learned potentials quenched from the melt and DFT then relaxed. One cell's values scatter about the glass's. Springs kept the hot anions from pairing. So fast a quench leaves more disorder than a real glass has, and the composition may really crystallise or unmix. VASP then calculated the cells in r²SCAN+rVV10 at one k-point, without spin. A cell counts as relaxed if no force is over 0.15 eV/Å. A learned potential proposes how the ions follow a strain or a field, and directions in which it slides are pinned. That can leave one cell's modulus a fifth too high. The moduli are Voigt's averages, an upper bound. Neighbours are counted within 1.32 times the cation's usual distance to its three nearest anions, and their means are over the cations. The mean bond length averages each kind of bond's median. The formation energy is from the elements' crystals and molecules, whose runs had their own cutoff and k-meshes, with no correction. The electrons' responses are plain r²SCAN's. The spectrum is of independent electrons on a finer mesh, with the empty bands raised by HSE06's shift. Tauc's line is fitted where α is 30,000 to 200,000 per cm, and no gap is given where it ends well below the cells' lowest transitions. The index is at 633 nm, from ε∞ in a finite field, with that spectrum's dispersion.", "check_against_measurements": {"summary": "Against measurements on dense films and bulk glasses of oxides and oxynitrides, this method's mean error, and its root-mean-square error in a change, were: density 1% low and 5% (45 cases); Young's modulus 18% low and 21% (29 cases); index 1% high and 3% (34 cases); dielectric constant κ 3% low and 37% (76 cases); Tauc gap 13% low and 23% (31 cases, and 1 with no value). Over amorphous materials of all sorts, they were 1% high and 2% for 50 bond lengths, and 1% high and 13% for 53 coordination numbers. No formation energy or thermal conductivity was compared.", "properties": {"density": {"bar": "met", "least_change_taken_as_resolved": "12%"}, "Young's modulus": {"bar": "missed, with an error in a change of 21% (23% among films), against a bar of 11% and 64% for predicting no change", "least_change_taken_as_resolved": "26%"}, "refractive index": {"bar": "missed, with an error in a change of 4.1% among films, against a bar of 3.5% and 19% for predicting no change", "least_change_taken_as_resolved": "7%"}, "dielectric constant κ": {"bar": "missed, with an error in a change of 37% (45% among films), against a bar of 15% and 90% for predicting no change", "least_change_taken_as_resolved": "45%"}, "Tauc gap": {"bar": "missed, with an error in a change of 23%, against a bar of 9% and 39% for predicting no change", "least_change_taken_as_resolved": "26%"}, "mean bond length": {"bar": "missed, with an error in a change of 2.7% among films, against a bar of 2% and 22% for predicting no change", "least_change_taken_as_resolved": "4%"}, "mean coordination number": {"bar": "missed, with an error in a change of 13% (15% among films), against a bar of 10% and 69% for predicting no change", "least_change_taken_as_resolved": "17%"}}}, "atoms_in_the_cell": {"Al": 18, "O": 63, "Si": 18}, "density_g_per_cm3": 2.639, "youngs_modulus_gpa": 80.181, "mean_coordination": 4.222, "mean_bond_length_angstrom": 1.716, "formation_energy_ev_per_atom": -3.047, "static_dielectric_constant": 6.258, "refractive_index": 1.563, "tauc_gap_ev": 6.258, "bulk_modulus_gpa": 58.824, "shear_modulus_gpa": 31.498, "electronic_dielectric_constant": 2.414, "hse06_gap_between_levels_at_gamma_ev": 5.564, "failures": [], "structure_from_the_learned_potential": {"cubic_cell_side_angstrom": 10.941, "positions_angstrom": {"Al": [[3.61, 10.602, 9.748], [4.493, 10.923, 6.508], [5.791, 1.707, 9.252], [7.188, 7.29, 7.914], [7.0, 2.323, 1.797], [8.214, 10.8, 3.341], [2.406, 3.673, 6.576], [9.405, 3.95, 2.636], [6.389, 10.645, 0.197], [9.692, 10.934, 0.376], [5.145, 5.908, 10.481], [4.103, 4.114, 2.337], [5.157, 1.281, 3.354], [2.657, 8.64, 7.952], [8.851, 6.059, 6.283], [7.399, 9.108, 5.414], [2.479, 1.986, 9.273], [1.396, 1.228, 6.159]], "O": [[9.321, 0.038, 2.085], [8.437, 10.648, 5.242], [8.162, 10.489, 10.547], [6.802, 0.813, 2.866], [8.883, 2.15, 5.975], [3.854, 5.602, 9.339], [6.6, 3.324, 5.758], [3.686, 10.197, 7.973], [10.818, 0.451, 6.384], [4.086, 3.541, 6.271], [4.535, 10.031, 0.269], [10.647, 4.122, 0.222], [1.919, 9.432, 3.534], [9.962, 1.613, 10.699], [4.688, 8.331, 2.745], [7.553, 9.124, 3.659], [4.158, 4.648, 0.62], [3.367, 8.245, 6.374], [8.878, 8.076, 1.705], [6.768, 5.582, 10.016], [2.359, 9.148, 9.724], [1.895, 0.509, 10.013], [5.45, 7.198, 4.961], [5.062, 1.296, 5.099], [5.331, 1.391, 7.391], [10.884, 3.203, 3.094], [2.77, 8.222, 1.263], [10.3, 6.71, 0.162], [8.738, 4.731, 5.235], [7.843, 5.595, 7.785], [1.746, 5.745, 0.073], [2.239, 3.489, 9.961], [2.652, 3.336, 2.892], [1.487, 2.817, 5.259], [10.453, 6.456, 6.534], [1.797, 5.18, 6.958], [4.45, 5.58, 3.167], [6.276, 10.832, 9.219], [0.092, 5.482, 8.897], [8.536, 0.144, 7.796], [2.05, 2.126, 7.561], [4.108, 1.405, 9.662], [10.555, 9.988, 10.032], [7.917, 7.632, 6.221], [6.412, 1.517, 0.254], [9.574, 5.654, 2.524], [8.443, 3.262, 1.171], [6.73, 6.855, 2.663], [8.733, 3.723, 9.48], [1.308, 7.625, 7.964], [5.05, 7.442, 0.243], [5.502, 7.384, 7.625], [3.847, 0.231, 3.018], [5.376, 2.852, 2.508], [1.372, 1.05, 3.554], [6.339, 3.305, 8.74], [1.039, 9.991, 1.1], [8.092, 3.031, 3.521], [0.407, 7.666, 2.388], [7.807, 8.664, 8.704], [5.705, 9.534, 6.027], [6.62, 9.303, 1.31], [2.753, 0.143, 5.538]], "Si": [[5.292, 2.529, 6.2], [9.457, 3.098, 10.784], [4.358, 8.558, 1.133], [7.394, 4.491, 9.006], [0.23, 5.511, 10.488], [5.242, 6.927, 3.369], [4.914, 7.982, 6.263], [2.934, 4.835, 10.407], [8.081, 3.295, 5.132], [9.23, 0.636, 6.407], [1.356, 2.702, 3.579], [0.713, 6.206, 7.552], [1.52, 8.781, 2.098], [7.395, 8.267, 2.234], [10.036, 6.955, 1.738], [7.818, 10.221, 8.978], [1.14, 10.037, 10.398], [2.521, 10.885, 3.857]]}}, "structure_relaxed_by_dft": {"cubic_cell_side_angstrom": 10.794, "positions_angstrom": {"Al": [[3.557, 10.434, 9.611], [4.418, 10.658, 6.424], [5.729, 1.616, 9.003], [7.225, 7.001, 7.932], [6.79, 2.357, 1.488], [8.104, 0.256, 3.424], [2.413, 3.69, 6.478], [9.247, 4.111, 2.921], [6.274, 10.613, 0.39], [9.533, 0.004, 0.543], [5.071, 5.967, 10.035], [4.006, 4.104, 2.154], [5.066, 1.264, 3.106], [2.444, 8.511, 7.827], [8.657, 5.848, 5.851], [7.354, 9.038, 5.443], [2.433, 1.975, 9.149], [1.438, 1.242, 6.055]], "O": [[9.284, 0.045, 2.237], [8.335, 10.571, 5.447], [7.982, 10.294, 10.618], [6.576, 0.696, 2.284], [8.928, 2.203, 6.355], [3.737, 5.564, 9.001], [6.603, 3.261, 5.764], [3.531, 10.028, 7.85], [0.0, 0.382, 6.418], [4.056, 3.477, 6.031], [4.483, 9.983, 0.293], [10.486, 4.206, 0.238], [1.915, 9.26, 3.579], [9.74, 1.657, 10.781], [4.66, 8.187, 2.876], [7.391, 9.287, 3.69], [4.095, 4.667, 0.453], [3.314, 7.962, 6.413], [8.76, 8.156, 1.766], [6.72, 5.702, 9.466], [2.246, 8.951, 9.602], [1.84, 0.5, 9.869], [5.326, 6.856, 5.065], [5.174, 1.271, 4.832], [5.247, 1.292, 7.178], [10.689, 3.22, 3.069], [2.898, 8.138, 1.297], [10.031, 6.747, 0.097], [8.579, 4.403, 4.678], [7.859, 5.291, 7.403], [1.67, 5.843, 10.658], [2.132, 3.478, 9.828], [2.585, 3.281, 2.734], [1.471, 2.856, 5.177], [10.304, 6.064, 6.094], [1.816, 5.185, 6.932], [4.445, 5.464, 3.07], [6.202, 10.592, 9.071], [10.673, 5.504, 8.658], [8.596, 0.149, 8.011], [2.073, 2.153, 7.44], [4.051, 1.381, 9.469], [10.349, 9.856, 10.034], [7.837, 7.453, 6.071], [6.36, 1.645, 10.757], [9.419, 5.748, 2.533], [8.278, 3.364, 1.45], [6.771, 6.825, 2.888], [8.482, 3.676, 9.548], [0.973, 7.664, 7.629], [5.015, 7.331, 0.196], [5.532, 7.229, 7.677], [3.719, 0.26, 2.837], [5.307, 2.872, 2.337], [1.298, 1.042, 3.584], [6.2, 3.249, 8.477], [1.127, 9.9, 1.158], [8.066, 2.032, 3.854], [0.487, 7.543, 2.289], [7.856, 8.448, 8.627], [5.607, 9.304, 5.997], [6.322, 9.041, 1.337], [2.819, 0.176, 5.439]], "Si": [[5.246, 2.445, 5.997], [9.292, 3.157, 0.053], [4.522, 8.482, 1.2], [7.313, 4.364, 8.697], [0.125, 5.57, 10.243], [5.212, 6.78, 3.456], [4.869, 7.739, 6.323], [2.843, 4.855, 10.139], [8.054, 2.914, 5.194], [9.22, 0.6, 6.597], [1.315, 2.699, 3.514], [0.576, 6.144, 7.29], [1.624, 8.651, 2.095], [7.299, 8.279, 2.38], [9.885, 7.004, 1.69], [7.748, 9.983, 9.019], [1.1, 9.899, 10.315], [2.481, 10.74, 3.788]]}}, "run_times": ["melt and quench on the learned potential PET-MAD-S 1.6, 2 runs (99 atoms): 3,460 to 3,721 s each on 4 vCPUs (Intel Xeon).", "r²SCAN+rVV10 relaxation in VASP, 6 runs (96 to 99 atoms): 230 to 810 s each on 16 vCPUs (AMD EPYC, Intel Xeon).", "r²SCAN response to a field in VASP, 4 runs (96 to 99 atoms): 563 to 1,043 s each on 16 vCPUs (AMD EPYC, Intel Xeon).", "r²SCAN+rVV10 force constants in VASP, 4 runs (96 to 99 atoms): 433 to 552 s each on 16 vCPUs (AMD EPYC, Intel Xeon).", "r²SCAN+rVV10 elastic constants in VASP, 6 runs (96 to 99 atoms): 531 to 950 s each on 16 vCPUs (AMD EPYC, Intel Xeon).", "HSE06 levels in VASP, 4 runs (96 to 99 atoms): 93 to 117 s each on 16 vCPUs (AMD EPYC, Intel Xeon).", "r²SCAN optical spectrum in VASP, 4 runs (96 to 99 atoms): 354 to 503 s each on 16 vCPUs (AMD EPYC, Intel Xeon).", "melt and quench on the learned potential PET-MAD-S 1.6 (with VASP's single points, to correct its pressure), 4 runs (96 atoms): 4,427 to 5,344 s each on 4 vCPUs (AMD EPYC, Intel Xeon)."]}